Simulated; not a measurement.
{"formula": "BiTeI", "space_group": "P3m1", "property": "the phonon spectrum, its stability, and the vibrational entropy and zero-point energy", "method": {"name": "harmonic phonons, starting from the crystal as relaxed in r²SCAN+rVV10", "program": "dft", "settings": {"functional": "PBEsol"}, "run_in": "PBEsol", "as_run": ["The crystal was first relaxed again in that method, from 38.43 to 37.34 Å³ per atom. That method has no dispersion forces, so the low modes that move whole layers, chains or molecules are unsure.", "The LO–TO splitting is from Born charges and ε∞ found by perturbation theory with PBEsol."], "by_quantity": ["standard entropy: PBEsol, harmonic, at 298 K, on the crystal relaxed again in that", "heat capacity: PBEsol, harmonic, at constant volume, at 298 K, on the crystal relaxed again in that", "highest phonon at Γ without LO–TO splitting: PBEsol, harmonic, on the crystal relaxed again in that"], "in_general": "Force constants come from frozen waves, after relaxing the crystal again if the functional is another, and the LO–TO splitting from Born charges. Anharmonicity is left out, so a structure that heat keeps stable can have imaginary modes. Soft modes depend strongly on the cell, and therefore on the functional. Nine in ten simple crystals' entropies lie within 6% of measured ones (76 tests; CRC Handbook; Robie and Hemingway, 1995). The DFT code gives the forces and Born charges. Our own scripts find the force constants and frequencies at the calculated wavevectors. phonopy interpolates between them, and the scripts sum over its modes.", "caveats": ["It is sometimes given in P3, a subgroup of this structure's P3m1."]}, "notes": ["Dispersion: every mode's frequency in cm⁻¹ along three lines from Γ, in the reciprocal axes of the conventional cell, up to the wave that doubles the primitive cell. A point with * is interpolated. At ζ = 0 the modes have the field of a long wave along that line."], "caution": "Some of these results are doubtful; see the notes after them.", "structure": {"cell": {"a": 4.357, "c": 7.012}, "sites": [["Bi", "1a", 0, 0, 0], ["Te", "1b", "1/3", "2/3", 0.2426], ["I", "1c", "2/3", "1/3", 0.7005]], "relaxed_in": "r²SCAN+rVV10", "starting_structure": "a calculated one from the Materials Project"}, "values": {"has_no_imaginary_phonon_by_PBEsol": true, "lowest_optical_phonon_at_Γ_(negative_if_imaginary)_by_PBEsol_in_cm⁻¹": 64, "highest_phonon_at_Γ_without_the_LO_shift_by_PBEsol_in_cm⁻¹": 150, "lowest_phonon_among_the_waves_that_double_the_cell_(negative_if_imaginary)_by_PBEsol_in_cm⁻¹": 16, "most_imaginary_phonon_(negative_or_0_if_there_is_none)_by_PBEsol_in_cm⁻¹": 0, "top_of_the_phonon_spectrum_by_PBEsol_in_cm⁻¹": 153, "mean_phonon_frequency_by_PBEsol_in_cm⁻¹": 78, "ratio_of_the_lowest_phonon_gap's_upper_edge_to_its_lower_(1_if_there_is_no_gap)_by_PBEsol": 1, "zero-point_energy_by_PBEsol_in_meV_per_atom": 14.6, "vibrational_entropy_at_298_K_by_PBEsol_in_J/(K·mol_of_atoms)": 52.5, "harmonic_heat_capacity_at_298_K_by_PBEsol_in_J/(K·mol_of_atoms)": 24.6}, "notes_on_the_results": {"notes": ["Harmonic phonons with PBEsol, by frozen waves at 8 distinct wavevectors, interpolated by phonopy from a superlattice that is at least 13 Å across. The crystal was first relaxed again in that method, from 38.43 to 37.34 Å³ per atom. That method has no dispersion forces, so the low modes that move whole layers, chains or molecules are unsure. The LO–TO splitting is from Born charges and ε∞ found by perturbation theory with PBEsol.", "Structure in PBEsol: {\"group\": \"P3m1\", \"cell\": {\"a\": 4.336, \"c\": 6.88}, \"sites\": [[\"Bi\", \"1a\", 0, 0, 0], [\"Te\", \"1b\", \"1/3\", \"2/3\", 0.2478], [\"I\", \"1c\", \"2/3\", \"1/3\", 0.6977]]} Neighbours: Bi has 3 Te at 3.03 Å and 3 I at 3.25 Å [BiTe₃I₃ octahedron, angles 84 to 92°]. Te has 3 Bi at 3.03 Å. I has 3 Bi at 3.25 Å.", "Stability: no mode is imaginary at the wavevectors that were calculated, and the interpolation finds none between them, though it can miss a weak instability to a uniform strain.", "At Γ the optical modes are at 64 (×2), 96, 108 (×2) and 150 cm⁻¹. That is without the field of a longitudinal wave, with which the highest is 152 cm⁻¹. The whole spectrum's top is 153 cm⁻¹.", "On the zone's boundary, where a wave doubles the cell, the lowest mode at each point is 16 cm⁻¹ at A, 34 cm⁻¹ at L and 39 cm⁻¹ at M. The softest has 53% of its kinetic energy on Bi, 26% on Te and 20% on I, and moves the atoms mostly perpendicular to c. Bi moves furthest.", "The spectrum has no gap wider than 6 cm⁻¹.", "The mean frequency is 78 cm⁻¹. By element it is 74 for Bi, 93 for Te and 68 for I. At 298 K the root-mean-square displacement along one axis, averaged over all directions, is 0.140 Å for Bi, 0.141 Å for Te and 0.153 Å for I.", "The zero-point energy is 14.6 meV per atom, and the vibrational free energy, with it, is −84 meV per atom at 298 K, −278 at 600 K and −596 at 1000 K. At 298 K the entropy is 52.5 and the heat capacity at constant volume 24.6 J/(K·mol of atoms), which is 99% of 3R. These leave out anharmonicity and thermal expansion.", "Along (ζ, 0, 0), ζ = 0: 0 (×3), 64, 83, 96, 108, 130, 150; ζ = 1/8*: 12, 16, 29, 65, 81, 95, 107, 130, 145; ζ = 1/4: 25, 29, 48, 66, 77, 93, 106, 124, 137; ζ = 3/8*: 35, 37, 55, 67, 73, 92, 104, 113, 136; ζ = 1/2: 39, 40, 56, 68, 72, 91, 104, 109, 136.", "Along (ζ, ζ, 0), ζ = 0: as above; ζ = 1/6*: 24, 38, 49, 69, 75, 91, 106, 125, 131; ζ = 1/4: 32, 48, 53, 70, 75, 88, 107, 115, 124; ζ = 1/3*: 33, 51, 55, 69, 79, 87, 109, 111, 120; ζ = 1/2: 39, 40, 56, 68, 72, 91, 104, 109, 136.", "Along (0, 0, ζ), ζ = 0: 0 (×3), 64 (×2), 102, 108 (×2), 152; ζ = 1/8*: 6 (×2), 10, 64 (×2), 102, 108 (×2), 152; ζ = 1/4*: 11 (×2), 19, 66 (×2), 101, 109 (×2), 152; ζ = 3/8*: 15 (×2), 25, 67 (×2), 101, 110 (×2), 153; ζ = 1/2: 16 (×2), 28, 68 (×2), 100, 110 (×2), 153."], "on_the_method": {"caveats": ["Harmonic phonons with PBEsol, by frozen waves at 8 distinct wavevectors, interpolated by phonopy from a superlattice that is at least 13 Å across. The crystal was first relaxed again in that method, from 38.43 to 37.34 Å³ per atom. That method has no dispersion forces, so the low modes that move whole layers, chains or molecules are unsure."]}}, "run_times": {"this_calculation": ["PBEsol single point, 45 runs: from 2 s (3 atoms, 108 k-points) to 2.7 min (12 atoms, 72 k-points) on 4 vCPUs (Intel Xeon), summing to 59 min.", "PBEsol relaxation, 2 runs (3 atoms): 28 s (108 k-points, 7 steps) and 64 s (450 k-points, 5 steps) on 4 vCPUs (Intel Xeon).", "PBEsol single point with band energies, 5 runs (3 atoms, 108 k-points): from 4 s (bands at 15 k-points) to 18 s (bands at 69 k-points) on 4 vCPUs (Intel Xeon), summing to 41 s.", "PBEsol DFPT permittivity and Born charges with their ground state (3 atoms, 240 k-points, 288-point k-mesh for the field's response in a reduced basis): 4.7 min on 4 vCPUs (Intel Xeon).", "phonopy, phonon spectrum and thermal properties from given force constants (3 atoms): 2 s on 4 vCPUs (Intel Xeon).", "phonopy, phonon dispersion from given force constants (3 atoms): 2 s on 4 vCPUs (Intel Xeon).", "Together these used 4.4 vCPU-hours."]}}